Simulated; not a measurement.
{"formula": "Ta4AlC2", "space_group": "Cmcm", "property": "core-level shift in X-ray photoemission", "of": {"line": "Ta 4f", "reference": "tantalum, in space group 229"}, "method": {"name": "r²SCAN without spin–orbit coupling, with a core electron lifted to the Fermi level on one atom in a supercell of 70 atoms, and the valence electrons relaxed (ΔSCF). Our own script subtracts the reference crystal's result", "program": "VASP 6.6.1", "known_error": "In our tests on 43 lines of metals it missed the measured shifts by 0.3 eV on average, and Pd's and Pt's in intermetallics were about 0.6 too high."}, "notes": ["The sites of Ta are numbered as the structure lists them, and a value without a site is the mean over its atoms.", "A positive shift is a higher binding energy than the reference's. The initial-state part is from the level's depth in the ground state, and the screening part is positive where the hole is screened less well than in the reference. Satellites, vibrations and surfaces are left out.", "The level's depth is from the crystal's own cell, and the screening part from two runs of the supercell with the same settings, with the hole and without. There the hole's atom is a species of its own, and the others may have softer PAW files.", "The reference was calculated at its measured structure."], "structure": {"cell": {"a": 3.259, "b": 10.555, "c": 11.223}, "sites": [["Ta", "4a", 0, 0, 0], ["Ta", "4c", 0, 0.4132, 0.25], ["Ta", "8f", 0, 0.2643, 0.608], ["Al", "4c", 0, 0.1055, 0.25], ["C", "8f", 0, 0.3636, 0.0608]], "relaxed_in": "r²SCAN", "starting_structure": "a calculated one from the Alexandria database"}, "values": {"binding_energy_from_the_fermi_level_eV": 22.82, "binding_energy_shift_eV": 1.22, "initial_state_part_eV": 1.08, "screening_part_eV": 0.14, "binding_energy_from_the_fermi_level_by_site_eV": {"Ta1": 23.44, "Ta2": 22.57, "Ta3": 22.64}, "binding_energy_shift_by_site_eV": {"Ta1": 1.84, "Ta2": 0.96, "Ta3": 1.04}, "initial_state_part_by_site_eV": {"Ta1": 1.78, "Ta2": 0.84, "Ta3": 0.85}, "screening_part_by_site_eV": {"Ta1": 0.06, "Ta2": 0.13, "Ta3": 0.19}, "counted_from": "the Fermi level", "reference_counted_from": "the Fermi level"}, "ground_state": {"method": "r²SCAN", "program": "our DFT code", "energy_above_hull_meV_per_atom": 113, "magnetic_order": "none"}, "run_times": {"this_property": ["VASP, r²SCAN ground state with its core levels, 2 runs: 19 s (1 atom, 23×23×23 k-mesh) and 3.1 min (14 atoms, 450 k-points) on 16 vCPUs (AMD EPYC).", "VASP, r²SCAN ΔSCF core-level binding energy from a ground state and a core-hole run, 4 runs: from 5.0 min (27 atoms, 4×4×4 k-mesh) to 20 min (70 atoms, 36 k-points) on 16 vCPUs, summing to 60 min.", "Together these used 17 vCPU-hours.", "Its runs, timed or not, include those on its reference."]}}